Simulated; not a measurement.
{"formula": "ErPt3", "space_group": "Pm-3m", "property": "relaxed structure and ground state", "method": {"name": "RPBE", "program": "our DFT code", "in_general": "The crystal is relaxed with density functional theory in our DFT code, a plane-wave PAW code, using RPBE, a GGA functional, with spin. DFT starts from a learned potential's guess (PET-MAD or PET-OMat) where that lies near the starting structure, and from the starting structure too where the guess goes far. A few collinear magnetic orders are tried wherever a moment survives, and the relaxation keeps the starting symmetry unless such an order lowers it. All this is at 0 K, for perfectly ordered crystals, without zero-point energy, spin–orbit coupling, a Hubbard U or long-range dispersion forces.", "caveats": ["Holding 4f in the core can leave false steps in formation energy against La and Lu, which keep it in the valence. We haven't measured them in RPBE. A frozen 4f shell overstates the lanthanides' contraction. In our r²SCAN tests against measured cells, insulators' volumes were typically 2% too large with Pr or Nd and 1 to 2% too small with Dy to Tm, against 0.5% too large with Y, La or Lu.", "Our PAW files hold the 4f electrons of Er in the core, as those of a trivalent ion, so its 4f moments and levels are left out unless a method treats that shell by name."]}, "notes": ["Er is calculated as trivalent, with its 4f electrons held in the core, so their moment and levels are left out. Its PAW file is pslibrary's, regenerated by Quantum ESPRESSO 7.5's atomic code with an added f projector that was set by agreement with VASP.", "Holding 4f in the core can leave false steps in formation energy against La and Lu, which keep it in the valence. We haven't measured them in RPBE. A frozen 4f shell overstates the lanthanides' contraction. In our r²SCAN tests against measured cells, insulators' volumes were typically 2% too large with Pr or Nd and 1 to 2% too small with Dy to Tm, against 0.5% too large with Y, La or Lu."], "structure": {"cell": {"a": 4.129}, "sites": [["Er", "1a", 0, 0, 0], ["Pt", "3c", 0, 0.5, 0.5]], "relaxed_in": "RPBE", "starting_structure": "a measured one from the Crystallography Open Database", "before_relaxation": {"space_group": "Pm-3m", "cell": {"a": 4.052}, "sites": [["Er", "1a", 0, 0, 0], ["Pt", "3c", 0, 0.5, 0.5]]}}, "values": {"volume_Å3_per_atom": 17.6, "density_g_per_cm3": 17.75, "formation_energy_eV_per_atom": -1.023, "band_gap_eV": 0.0, "magnetic_order_without_4f_moments": "none"}, "measured": ["Measured at an unlisted temperature: a = 4.052 Å (Erdmann and Keller, Journal of Solid State Chemistry 7, 40, 1973; COD 1524324). The relaxed volume is 5.8% larger."], "notes_on_the_results": {"notes": ["Relaxed ErPt₃: space group Pm-3m, 4 atoms in the primitive cell, 17.60 Å³ per atom, 17.75 g/cm³", "Neighbours: Er has 12 Pt at 2.92 Å [cuboctahedron]. Pt has 4 Er at 2.92 Å and 8 Pt at 2.92 Å [cuboctahedron].", "Formation energy: −1.023 eV per atom, from hcp Er (space group P6_3/mmc) and fcc Pt (space group Fm-3m).", "Magnetism: no moments. No lower state came from starting with parallel spins. Er's 4f moment is left out, since its 4f electrons are held in the core.", "Band gap (RPBE): none, so it is a metal. The density of states at the Fermi level, averaged over about 0.1 eV, is 0.82 per eV per atom."]}, "run_times": {"this_calculation": ["The learned potential PET-OMat, first guess at the structure, which DFT may not use (4 atoms): 12 s on 4 vCPUs (Intel Xeon).", "Our DFT code, RPBE single point, 4 runs (4 atoms): from 1 s to 3 s (both of those: 500 k-points, spin-polarised, light settings) on 4 vCPUs (AMD EPYC), summing to 8 s.", "Our DFT code, RPBE relaxation, 2 runs (4 atoms): 5 s (9×9×9 k-mesh, 6 steps) and 19 s (3,456 k-points, 4 steps) on 4 vCPUs (AMD EPYC).", "Our DFT code, RPBE single point with band energies (4 atoms, 686 k-points, bands at 118 k-points): 3 s on 4 vCPUs (AMD EPYC).", "Together these used 3.1 vCPU-minutes."]}}